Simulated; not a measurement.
{"formula": "CsRbAuF6", "space_group": "Cm", "property": "magnetic ground state among collinear orders", "method": {"name": "r²SCAN", "program": "dft", "known_error": "On insulators without a U in our tests, it told rightly whether a magnet has a net moment or is an antiferromagnet in 124 of 135, missed measured ordered moments by 0.4 μB on average, and gave an order to 9 of 22 that really have none. Its competing phases and elements may have used any of our builds. Put on one zero, their energies agreed within 0.13 meV per atom in nine of ten, but about one magnetic run in fifty ended in another state."}, "notes": ["The moments are spins alone, and a site's is that within a sphere whose radius is about 0.4 of its atom's shortest bond.", "A label such as F1 counts that element's sites, in the structure's order.", "The values with spin–orbit coupling rest on a further run, with no atom moved and the spins started along c. All the others leave it out."], "caution": "Some of these results are doubtful; see the notes after them.", "values": {"magnetic_order": "antiferromagnetic", "kind_of_order_is_decided_in_this_method": true, "net_moment_μB_per_formula_unit": 0.0, "site_moments_μB": {"Au": [0.39, -0.39], "F1": [0.22, -0.22], "F2": [0.23, -0.23]}, "with_spin_orbit": {"sizes_of_spin_moments_μB": {"Au": 0.39, "F": {"from": 0.02, "to": 0.22}}}, "without_it_on_the_same_k_points": {"sizes_of_spin_moments_μB": {"Au": 0.39, "F": {"from": 0.02, "to": 0.23}}}, "list_of_orders": [{"order": "the ground state's order (spins opposed in all of the Au–Au pairs at 4.91 Å, none at 6.04 Å and all at 6.26 Å)", "energy_meV_per_magnetic_atom": -0.9}, {"order": "spins opposed in none of the Au–Au pairs at 4.91 Å, none at 6.04 Å and all at 6.26 Å", "energy_meV_per_magnetic_atom": -0.9}, {"order": "spins opposed in all of the Au–Au pairs at 4.91 Å, all at 6.04 Å and half at 6.26 Å", "energy_meV_per_magnetic_atom": -0.5}, {"order": "spins opposed in none of the Au–Au pairs at 4.91 Å, all at 6.04 Å and half at 6.26 Å", "energy_meV_per_magnetic_atom": -0.5}, {"order": "parallel spins", "energy_meV_per_magnetic_atom": 0}]}, "structure": {"cell": {"a": 10.976, "b": 6.035, "c": 4.908, "beta": 89.87}, "sites": [["Cs", "2a", 0, 0, 0], ["Rb", "2a", 0.344, 0, 0.5746], ["Au", "2a", 0.6712, 0, 0.2918], ["F", "2a", 0.497, 0, 0.0806], ["F", "2a", 0.8409, 0, 0.5132], ["F", "4b", 0.1006, 0.2684, 0.5169], ["F", "4b", 0.2435, 0.2665, 0.0711]], "relaxed_in": "r²SCAN", "starting_structure": "a calculated one from the Alexandria database"}, "ground_state": {"method": "r²SCAN", "program": "dft", "energy_above_hull_meV_per_atom": 6}, "notes_on_the_results": {"notes": ["By their coarse meshes of k-points, the list's energies can be several meV off.", "The lowest orders that were compared lie within 1 meV per magnetic atom of each other, so in this method the crystal would order only below about 10 K, if at all, unless other pairs of spins couple more strongly.", "Spins are opposed in all of the Au–Au pairs at 4.91 Å and in none at 6.04 Å.", "This is the lowest state found from seven collinear starts. The list's distances and energies, per Au, are from rougher runs with fewer k-points, on the structure relaxed from parallel spins. With the full k-points, and relaxed only where that promised a gain, this state lies 0.9 meV per Au below parallel spins. Relaxing this order promised next to no gain, so its structure is the one to which the parallel start relaxed. The list leaves out further states, from −0.1 up.", "Without a U, the gap in r²SCAN of a compound with moments on an open d shell can be several times too narrow."]}}